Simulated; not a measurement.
{"formula": "Tb4FeGa6Ge6", "space_group": "Im-3m", "property": "shifts of the vibrations at Γ with pressure", "method": {"name": "harmonic modes at Γ, from force constants by displacements in r²SCAN, in cells with 2% less and more volume, with the shape and atoms relaxed, in the same magnetic order", "program": "Our DFT code, with our own scripts for the modes and their slopes", "known_error": "In our only test on a metal, Sb, the slope was nearly twice the measured one, while in 14 insulators without moments, half of 62 measured slopes, all under 10 cm⁻¹ per GPa, were met within 0.4."}, "notes": ["A Grüneisen parameter is −d ln ν/d ln V, and a slope is that times the frequency over the bulk modulus, both at zero pressure and 0 K.", "In our tests, two codes' Grüneisen parameters differed by up to 0.15 for lines above 170 cm⁻¹, and mostly by up to 0.4 for those from 90 to 150, and none under 90 was compared. For a line near 90 cm⁻¹ that pressure softens fast, they were −5.9 and −4.4.", "In our tests on 20 non-magnetic metals in r²SCAN, 1.5 times the k-points along each axis changed the highest line's Grüneisen parameter by 3% or less in 18, and by 10 and 14% in the other two.", "The k-points can move a metal's low modes far: in our tests a denser mesh raised one by half in one metal, and made a large imaginary one real in another.", "Our tests of these vibrations against measurement had no crystal with a partly filled 4f shell in the core.", "The remaining notes are on the crystal's structure and ground state.", "Tb is calculated as trivalent, with its 4f electrons held in the core, so their moment and levels are left out. Its PAW file is pslibrary's, regenerated with an added f projector that was set by agreement with VASP.", "r²SCAN puts the magnetic metals Cr, Fe and Co too low in energy beside many of their compounds, so one that has been made can seem unstable, most of all where that element is among its competing phases.", "r²SCAN can give a metal moments that are too large, or that the real one lacks, and can choose the wrong order."], "caution": "Some of these results are doubtful; see the notes after them.", "structure": {"cell": {"a": 8.592}, "sites": [["Tb", "8c", 0.25, 0.25, 0.25], ["Fe", "2a", 0, 0, 0], ["Ga", "12d", 0.25, 0, 0.5], ["Ge", "12e", 0.2916, 0, 0]], "relaxed_in": "r²SCAN", "starting_structure": "a calculated one from the Materials Project"}, "values": {"highest_mode_slope_cm-1_per_GPa": 4.5, "highest_mode_gruneisen_parameter": 1.85, "least_gruneisen_parameter_of_modes_from_50_cm-1": 1.5, "modes": [{"frequency_cm-1": 58, "symmetry": "T1u", "allowed_in": "infrared", "gruneisen_parameter": 2.1, "slope_cm-1_per_GPa": 1.5, "kinetic_energy_and_motion": "Tb 66%, Ge 20%"}, {"frequency_cm-1": 73, "symmetry": "T2u", "allowed_in": "neither Raman nor infrared", "gruneisen_parameter": 2.0, "slope_cm-1_per_GPa": 1.8, "kinetic_energy_and_motion": "Tb 70%, Ge 24%"}, {"frequency_cm-1": 78, "symmetry": "A2u", "allowed_in": "neither Raman nor infrared", "gruneisen_parameter": 3.1, "slope_cm-1_per_GPa": 2.9, "kinetic_energy_and_motion": "Tb 100%; stretches Tb–Ge"}, {"frequency_cm-1": 79, "symmetry": "A2g", "allowed_in": "neither Raman nor infrared", "gruneisen_parameter": 2.9, "slope_cm-1_per_GPa": 2.8, "kinetic_energy_and_motion": "Ga 100%"}, {"frequency_cm-1": 89, "symmetry": "T1u", "allowed_in": "infrared", "gruneisen_parameter": 3.0, "slope_cm-1_per_GPa": 3.2, "kinetic_energy_and_motion": "Ga 76%, Tb 21%"}, {"frequency_cm-1": 95, "symmetry": "Eg", "allowed_in": "Raman", "gruneisen_parameter": 2.2, "slope_cm-1_per_GPa": 2.5, "kinetic_energy_and_motion": "Ga 64%, Ge 36%"}, {"frequency_cm-1": 109, "symmetry": "T1u", "allowed_in": "infrared", "gruneisen_parameter": 2.0, "slope_cm-1_per_GPa": 2.7, "kinetic_energy_and_motion": "Ge 35%, Fe 32%, Tb 24%"}, {"frequency_cm-1": 112, "symmetry": "Eu", "allowed_in": "neither Raman nor infrared", "gruneisen_parameter": 2.1, "slope_cm-1_per_GPa": 2.8, "kinetic_energy_and_motion": "Tb 100%"}, {"frequency_cm-1": 125, "symmetry": "T1g", "allowed_in": "neither Raman nor infrared", "gruneisen_parameter": 1.5, "slope_cm-1_per_GPa": 2.3, "kinetic_energy_and_motion": "Ge 53%, Ga 47%; stretches Tb–Ge"}, {"frequency_cm-1": 129, "symmetry": "T2g", "allowed_in": "Raman", "gruneisen_parameter": 1.7, "slope_cm-1_per_GPa": 2.6, "kinetic_energy_and_motion": "Ga 52%, Ge 48%; stretches Tb–Ge"}, {"frequency_cm-1": 136, "symmetry": "T2u", "allowed_in": "neither Raman nor infrared", "gruneisen_parameter": 1.8, "slope_cm-1_per_GPa": 2.9, "kinetic_energy_and_motion": "Ga 65%, Ge 34%"}, {"frequency_cm-1": 158, "symmetry": "T1g", "allowed_in": "neither Raman nor infrared", "gruneisen_parameter": 1.6, "slope_cm-1_per_GPa": 3.1, "kinetic_energy_and_motion": "Ga 53%, Ge 47%; stretches Tb–Ge"}, {"frequency_cm-1": 166, "symmetry": "A1g", "allowed_in": "Raman", "gruneisen_parameter": 1.9, "slope_cm-1_per_GPa": 3.9, "kinetic_energy_and_motion": "Ge 100%; stretches Fe–Ge symmetrically"}, {"frequency_cm-1": 170, "symmetry": "Eg", "allowed_in": "Raman", "gruneisen_parameter": 2.1, "slope_cm-1_per_GPa": 4.3, "kinetic_energy_and_motion": "Ge 64%, Ga 36%; stretches Fe–Ge antisymmetrically"}, {"frequency_cm-1": 171, "symmetry": "T1u", "allowed_in": "infrared", "gruneisen_parameter": 1.79, "slope_cm-1_per_GPa": 3.7, "kinetic_energy_and_motion": "Ge 37%, Ga 33%, Tb 19%; stretches Tb–Ge"}, {"frequency_cm-1": 173, "symmetry": "T2u", "allowed_in": "neither Raman nor infrared", "gruneisen_parameter": 1.77, "slope_cm-1_per_GPa": 3.7, "kinetic_energy_and_motion": "Ge 42%, Ga 29%, Tb 29%; stretches Tb–Ge"}, {"frequency_cm-1": 174, "symmetry": "T2g", "allowed_in": "Raman", "gruneisen_parameter": 1.77, "slope_cm-1_per_GPa": 3.7, "kinetic_energy_and_motion": "Ge 52%, Ga 48%; stretches Tb–Ge"}, {"frequency_cm-1": 188, "symmetry": "T1u", "allowed_in": "infrared", "gruneisen_parameter": 1.78, "slope_cm-1_per_GPa": 4.0, "kinetic_energy_and_motion": "Ge 40%, Ga 30%, Tb 26%; stretches Tb–Ge"}, {"frequency_cm-1": 201, "symmetry": "T1u", "allowed_in": "infrared", "gruneisen_parameter": 1.85, "slope_cm-1_per_GPa": 4.5, "kinetic_energy_and_motion": "Fe 44%, Ge 38%, Ga 16%; stretches Fe–Ge antisymmetrically"}], "bulk_modulus_GPa": 83}, "ground_state": {"method": "r²SCAN", "program": "our DFT code", "energy_above_hull_meV_per_atom": 73, "magnetic_order_without_4f_moments": "antiferromagnetic"}, "notes_on_the_results": {"notes": ["If it's really a metal, free electrons largely hide the infrared lines.", "A separate calculation of its harmonic spectrum, by frozen waves, found no imaginary mode at its own wavevectors."]}, "run_times": {"this_property": ["Our DFT code, r²SCAN relaxation in a fixed cell, 3 runs (34 atoms, 128 k-points, spin-polarised, 3 steps): 65 to 88 s each on 16 vCPUs (AMD EPYC), summing to 3.6 min.", "Our DFT code, r²SCAN finite-difference Γ-point phonons with their ground state, 3 runs (34 atoms, 128 k-points, spin-polarised): 35 to 71 min each on 16 vCPUs (Intel Xeon), summing to 2.6 h.", "Together these used 43 vCPU-hours."]}}